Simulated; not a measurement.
{"formula": "Rb6Au3ICl2", "space_group": "C2/m", "property": "relaxed structure and formation energy", "method": {"name": "r²SCAN+rVV10", "program": "our DFT code"}, "notes": ["A learned potential took the relaxation's first steps, and DFT finished it. No distortion of lower symmetry was looked for, except any that an order of spins or orbitals brings, so the crystal may be unstable against one.", "The values with spin–orbit coupling rest on a further run, with no atom moved. All the others leave it out. In our tests on six compounds, our DFT code and VASP differed by 0.01 eV per atom on average in the coupling's effect on the formation energy.", "The hull is built from a list of measured and predicted phases of these elements, in the same method. Most of those were relaxed by a learned potential and then loosely by DFT, which in a few left the potential's cell as it was.", "In our tests the cohesive energies of 22 transition metals missed by 0.4 eV per atom on average, and a compound carries its elements' errors in proportion.", "A label such as Rb1 counts that element's sites, in the structure's order.", "The formation energy is relative to bcc Rb, fcc Au, solid I₂ and Cl₂ molecules.", "Our list of phases has no other structure of this formula, so none was compared.", "In our tests on compounds of Rh, Ir, Pd, Pt or Au with oxygen or a halogen, the gap in r²SCAN+rVV10 was typically 30 to 50% narrower than HSE06's, which may itself be too wide."], "structure": {"cell": {"a": 21.1, "b": 4.807, "c": 9.727, "beta": 104.02}, "sites": [["Rb", "4i", 0.1698, 0, 0.0746], ["Rb", "4i", 0.1734, 0, 0.5981], ["Rb", "4i", 0.4919, 0, 0.2329], ["Au", "2a", 0, 0, 0], ["Au", "4i", 0.339, 0, 0.6714], ["I", "2c", 0, 0, 0.5], ["Cl", "4i", 0.3302, 0, 0.1627]], "relaxed_in": "r²SCAN+rVV10", "before_relaxation": {"source": "a calculated one from the Alexandria database", "space_group": "C2/m", "cell": {"a": 21.739, "b": 4.954, "c": 10.046, "beta": 103.72}, "sites": [["Rb", "4i", 0.1707, 0, 0.0733], ["Rb", "4i", 0.1718, 0, 0.5989], ["Rb", "4i", 0.4926, 0, 0.2358], ["Au", "2a", 0, 0, 0], ["Au", "4i", 0.3365, 0, 0.6708], ["I", "2c", 0, 0, 0.5], ["Cl", "4i", 0.3303, 0, 0.1621]]}}, "values": {"formation_energy_eV_per_atom": -1.103, "energy_above_hull_meV_per_atom": 73, "cohesive_energy_eV_per_atom": 2.81, "band_gap_eV": 3.11, "gap_is_direct": false, "least_direct_gap_eV": 3.24, "density_g_per_cm3": 4.51, "volume_Å3_per_atom": 39.89, "magnetic_order": "none", "formation_energy_with_spin_orbit_eV_per_atom": -1.066, "band_gap_with_spin_orbit_eV": 3.06, "least_direct_gap_with_spin_orbit_eV": 3.15, "dimensions_of_bonding": 3, "is_polar": false, "nearest_neighbours_Å": {"Rb–Cl": 3.28, "Rb–Au": 3.34, "Rb–I": 3.51}, "neighbours": {"Rb1": "3 Cl (1 at 3.28 and 2 at 3.33 Å) and 3 Au at 3.48 Å", "Rb2": "2 Cl at 3.36 Å, 3 Au (1 at 3.39 and 2 at 3.52 Å) and 1 I at 3.55 Å", "Rb3": "1 Cl at 3.31 Å, 3 Au (2 at 3.34 and 1 at 3.46 Å) and 2 I at 3.51 Å", "Au1": "6 Rb (4 at 3.34 and 2 at 3.48 Å) [octahedron, angles 86 to 94°]", "Au2": "6 Rb at 3.39 to 3.52 Å [octahedron, angles 85 to 95°]", "I": "6 Rb (4 at 3.51 and 2 at 3.55 Å) [IRb₆ octahedron, angles 86 to 94°]", "Cl": "6 Rb at 3.28 to 3.36 Å [ClRb₆ octahedron]"}, "lowest_mixture_of_other_formulas": [{"formula": "RbAu", "space_group": "Cmcm", "share_of_atoms": 0.5, "formation_energy_eV_per_atom": -0.26, "structure_is_from": "Alexandria"}, {"formula": "RbCl", "space_group": "Pm-3m", "share_of_atoms": 0.333, "formation_energy_eV_per_atom": -2.282, "structure_is_from": "the Materials Project"}, {"formula": "RbI", "space_group": "Fm-3m", "share_of_atoms": 0.167, "formation_energy_eV_per_atom": -1.71, "structure_is_from": "the Materials Project"}], "energy_above_that_mixture_meV_per_atom": 73}, "notes_on_the_results": {"notes": ["The RbAu in the mixture lies 20 meV per atom below a measured form, which is in space group Pm-3m (COD 1517938).", "The RbCl in the mixture lies 5 meV per atom below its usual form, which is in space group Fm-3m (COD 9009736).", "No moments survive from a start with parallel spins.", "The band gap is indirect, from a point near k = (1, 0.33, 0) to the zone-boundary point k = (1, 0, −0.5). The least direct gap lies at the zone-boundary point k = (0.5, 0.5, −0.5). Here k is in the reciprocal axes of the conventional cell."], "on_the_method": {"known_error": "On compounds with a large volume per atom in our tests, it missed measured formation enthalpies by 0.06 eV per atom and volumes by 1.7% on average. Its competing phases and elements may have used any of our builds. Put on one zero, their energies agreed within 0.13 meV per atom in nine of ten, but about one magnetic run in fifty ended in another state."}}, "run_times": {"relaxation_and_ground_state": ["The learned potential PET-MAD, first guess at the structure, which DFT may not use (12 atoms): 10 s on 4 vCPUs (Intel Xeon).", "Our DFT code, r²SCAN+rVV10 single point, 2 runs (12 atoms): 14 s (15 k-points) and 29 s (24 k-points, spin-polarised) on 4 vCPUs (Intel Xeon).", "Our DFT code, r²SCAN+rVV10 relaxation, 2 runs (12 atoms): 12 s (24 k-points, 5 steps) and 17 s (96 k-points, 2 steps) on 16 vCPUs (Intel Xeon).", "Our DFT code, r²SCAN+rVV10 single point with band energies, 2 runs (12 atoms, 24 k-points): 14 s (bands at 76 k-points) and 19 s (bands at 69 k-points) on 16 vCPUs (Intel Xeon).", "Our DFT code, r²SCAN+rVV10+SOC single point with band energies (12 atoms, 15 k-points, bands at 11 k-points): 23 s on 16 vCPUs (Intel Xeon).", "Together these used 26 vCPU-minutes."]}}